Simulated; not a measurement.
{"defect": "interstitial Ga", "place": "0.1 Å into the amorphous HfO₂ from interface 2, amorphous In₃GaZn₂O₈ over amorphous HfO₂", "stack": "amorphous HfO₂ on amorphous In₃GaZn₂O₈", "series": ["interstitial Ga in a stack of amorphous HfO₂ on amorphous In₃GaZn₂O₈, by its depth at interface 2, amorphous In₃GaZn₂O₈ over amorphous HfO₂"], "model": "The clean cell has 260 atoms and is 11.0 × 11.0 Å in the plane. It repeats 14 Å of amorphous In₃GaZn₂O₈ and 12 Å of amorphous HfO₂, with no vacuum. The periodic stack has 14 Å of amorphous In₃GaZn₂O₈ and 12 Å of amorphous HfO₂, with two abrupt interfaces and no hydrogen. Both glasses were melted and quenched together, with walls to keep their cations from mixing, on the learned potential NEP89, and then annealed on the learned potential PET-MAD, while a restraint kept the layers from polarising along the normal. This one was chosen from 8 that r²SCAN relaxed, by their energies, gaps, built-in fields and odd coordinations. It was quenched as InGaZnO₄, and In then replaced half of the Ga, evenly in depth and on the sites with more neighbours. r²SCAN aged it by keeping whichever of 812 local disturbances lowered it, and relaxed its atoms and its period at a fixed area. The glass rearranged on that replacement, with atoms moving by up to 2.3 Å, so a site may have other neighbours than in the InGaZnO₄ stack. The disorder of so small a cell leaves a built-in field of about 0.4 V/nm in the amorphous In₃GaZn₂O₈, in r²SCAN. It is one model of many possible local structures.", "method": "Plane-wave PAW DFT in our DFT code, with waves that fade out about a cutoff of 510 eV and end at 561, the one k-point (¼, ¼, ¼) and 0.01 eV of Gaussian smearing. The meta-GGA r²SCAN and the screened hybrid HSE06 each relaxed all the atoms, at a fixed lattice. The learned potential PET-MAD, which knows no charge, relaxed 72 starts near this site and proposed 22 forms. Rough neutral single points, and then the relaxed states' orbitals, suggested which charges could be stable with the Fermi level between about -0.2 and 3.9 eV on HSE06's scale below. No charge past ±4 was tried, nor past ±2 in a cell that differs from the clean one only by an O atom or an added H. r²SCAN relaxed the likeliest forms, and some that were built by rule, with the charge +3, +2 or 0. In each charge that it held, it also relaxed any new form among the lowest two that another learned potential found from those forms and 32 or more distortions. That search had two rounds, whose starts and forms are counted together, repeats included. The second had more and other distortions, and handed up to twice as many forms to r²SCAN. HSE06 relaxed the lowest of them and further starts, with the charge +3 or +2. Each charge's lowest state was then solved again, in every functional, with a free spin and a search for lower electronic states. A charge counts only if it stays at the defect. Its periodic images are removed by this study's own solution of Komsa and Pasquarello's model, with a Gaussian charge and a fitted dipole between layers of calculated permittivity, lined up at the far atoms. As a check, HSE06 relaxed each state again in a cell of twice the area, without that search. A layer's band edges are calculated apart, in the same functional on a k-mesh, and lined up by the potential at its inner atoms. They are the bulk material's, and lack a thin layer's confinement, though a monolayer's are those of the lone sheet. A crystal's have r²SCAN's shift from spin–orbit coupling, which nothing else has, and a glass's lie in the tails of its bands. No energy has vibrations or temperature.", "known_errors": "Against 10 measured levels of dangling bonds at Si and SiC under SiO₂, HSE06 was 0.58 eV off on average (28% of the gap). That failed our check, as it did no better between like cases than predicting no change. On Si its +1/0 levels were on average 0.31 eV too low (28%), and its 0/−1 levels 0.13 eV too high (12%). On SiC those of a C adatom over a second-layer C, which may not be the measured centre, were 2.01 eV too high (62%). Against 46 measured levels of main-group defects in bulk crystals, placed in the middle of such stacks' channels, HSE06 gave a value for 43, and was 0.13 eV off on average (7% of the gap). That missed our marks, but beat predicting no change between like cases. Against 24 measured levels of transition metals placed likewise, HSE06 was 0.18 eV off on average (13% of the gap). That passed our check. Against 9 measured levels in insulators, which are less surely assigned, HSE06 gave a value for 7, and was 0.54 eV off on average (8% of the insulator's calculated gap), mostly too low. That missed our marks, but beat predicting no change between like cases. Against 36 measured valence offsets at insulators, HSE06 was 0.73 eV off on average (36% of their size), mostly too low. That missed our marks, but beat predicting no change between like cases. HSE06's isotropic hyperfine couplings were a median of 22% from 9 measured ones. That missed our marks, but beat predicting no change between like cases. A 4×4 k-mesh moved r²SCAN's formation energies of seven defects by up to 0.03 eV (about 1%) in a stack on Si that is 12 Å wide, and a Si vacancy's by 0.18 eV (about 5%) in one of 11 Å. The search for forms had one round unless the method says two, and it can miss a lower one, above all in a glass. After one round, a harder search put some charge over 0.1 eV lower in r²SCAN in 18 of 70 random defects, by 0.55 eV on average (19% of those formation energies) and up to 1.3. After two, a third round did so in 8 of 50 others, by 0.47 eV on average (23% of those formation energies) and up to 1.0. A state with fewer than two unpaired electrons had our DFT code's light search for lower electronic states, and its standard one lowered none of 180 such states. In 139 defects, VASP's r²SCAN levels on the same structures differed by 0.02 eV on average (0.8% of the first layer's HSE06 gap).", "notes": ["In HSE06 these atoms have left their sites in the clean stack, by up to 1.7 Å: in charge +3, Zn53. The energies and levels of such a charge include that rearrangement.", "In HSE06's charge +3 the stack has rebonded well beyond the defect, and an atom over 5 Å away has moved by over 1 Å. Its energy and levels include that rearrangement.", "In HSE06's charge +3 the atoms that have moved or rebonded reach nearly or right across the cell, so that form may need its own periodic images. ", "None of the other charges that were tried gave HSE06 a deep level in that range. This cell can't show a shallow level.", "The defect may have further levels in its own layer's wider gap, since a charge whose orbital lies in the bands of amorphous In₃GaZn₂O₈ can't be kept on it here."], "conventions": "Edges, levels and orbitals count from each functional's own valence edge of amorphous In₃GaZn₂O₈, where that layer comes nearest to the defect. A formation energy has the Fermi level there, and exchanges atoms with α-Ga. A solid element has its r²SCAN structure, a dense k-mesh, and no spin unless it's Cr, Mn, Fe, Co or Ni. A hybrid's energy for a metal is a doubtful zero, as the program often warned there of an unstable state, and its search lowered Co and Ni by 0.1 to 0.3 eV an atom. Atoms keep their numbers in the clean stack. The near atoms' places count from the defect's centre, with z across the layers. Each is at its periodic image nearest that, so a bond may cross the cell's edge. An IAO charge is an atom's charge in our DFT code's intrinsic atomic orbitals.", "band_edges_eV": {"HSE06": {"amorphous In₃GaZn₂O₈": {"valence": 0.0, "conduction": 2.26}, "amorphous HfO₂": {"valence": 0.04, "conduction": 5.59}}, "HISS": {"amorphous In₃GaZn₂O₈": {"valence": 0.0, "conduction": 3.19}, "amorphous HfO₂": {"valence": 0.04, "conduction": 6.39}}, "TASK": {"amorphous In₃GaZn₂O₈": {"valence": 0.0, "conduction": 2.07}, "amorphous HfO₂": {"valence": -0.15, "conduction": 5.17}}, "r²SCAN": {"amorphous In₃GaZn₂O₈": {"valence": 0.0, "conduction": 1.18}, "amorphous HfO₂": {"valence": -0.07, "conduction": 4.38}}}, "lowest held charges as the Fermi level rises through the gap of amorphous In₃GaZn₂O₈": {"HSE06": ["+3"], "HISS": ["+3"], "TASK": ["+3"], "r²SCAN": ["+3"]}, "charge_states": [{"charge": "+3", "formation_energy_eV": {"HSE06": -8.27, "HISS": -10.02, "r²SCAN": -5.78}, "in_HSE06": {"net_spin_moment_mu_B": 0, "atoms": [{"atom": "Ga261", "bonds_angstrom": {"O110": 1.813, "O94": 1.87, "O186": 1.875, "O67": 1.944, "O98": 2.169}, "iao_charge": 0.99}, {"atom": "In24", "bonds_angstrom": {"O253": 2.058, "O77": 2.134, "O93": 2.149, "O222": 2.17, "O231": 2.365}, "iao_charge": 1.24, "iao_charge_in_the_clean_stack": 1.25}, {"atom": "O206", "bonds_angstrom": {"Ga18": 1.947, "Zn49": 2.125, "In13": 2.139}, "bond_angles_degrees": [88.4, 114.2, 127.1], "iao_charge": -0.92, "iao_charge_in_the_clean_stack": -0.82}, {"atom": "In27", "bonds_angstrom": {"O75": 2.081, "O81": 2.09, "O181": 2.096, "O234": 2.16, "O240": 2.18}, "iao_charge": 1.18, "iao_charge_in_the_clean_stack": 1.16}, {"atom": "O207", "bonds_angstrom": {"Hf149": 2.053, "In31": 2.062, "Hf150": 2.192}, "bond_angles_degrees": [103.9, 112.4, 140.7], "iao_charge": -0.79, "iao_charge_in_the_clean_stack": -0.83}, {"atom": "In32", "bonds_angstrom": {"O70": 2.099, "O75": 2.169, "O231": 2.206, "O233": 2.209, "O93": 2.225, "O192": 2.226}, "iao_charge": 1.17, "iao_charge_in_the_clean_stack": 1.17}, {"atom": "O230", "bonds_angstrom": {"Zn50": 1.951, "Zn44": 1.995, "Hf155": 2.105, "In35": 2.252}, "bond_angles_degrees": [84.1, 95.6, 116.3, 116.5, 118.0, 119.8], "iao_charge": -1.05, "iao_charge_in_the_clean_stack": -0.99}, {"atom": "Zn44", "bonds_angstrom": {"O231": 1.897, "O134": 1.943, "O230": 1.995, "O77": 2.121}, "bond_angles_degrees": [83.2, 91.3, 100.3, 107.6, 126.5, 148.7], "iao_charge": 1.52, "iao_charge_in_the_clean_stack": 1.53}], "new_bonds_angstrom": {"In24–O231": 2.37, "In27–O240": 2.18, "In32–O233": 2.21, "In35–O230": 2.25, "Zn44–O77": 2.12, "Zn44–O230": 2.0, "Zn49–O206": 2.12, "Zn50–O125": 2.19, "Zn53–O96": 2.17, "Zn53–O125": 2.01, "O67–Ga261": 1.94, "O92–Hf180": 2.36, "O94–Ga261": 1.87, "O98–Ga261": 2.17, "O110–Ga261": 1.81, "Hf142–O199": 2.39, "O186–Ga261": 1.87}, "broken_bonds_angstrom": {"In24–O206": 2.69, "In27–O207": 3.69, "In32–O230": 3.18, "Zn44–O110": 3.42, "Zn44–O186": 2.74, "Zn53–O94": 3.59, "O67–Hf145": 2.88, "O125–Hf155": 3.02, "Hf152–O231": 3.02, "Hf155–O238": 3.77, "Hf159–O199": 3.69}, "largest_move_of_a_host_atom_angstrom": {"within 5 Å": 1.76, "beyond": 1.15}, "included_correction_for_periodic_images_eV": 0.34, "near_atoms_angstrom": {"Ga261": [0.0, 0.0, 0.0], "O110": [0.49, -1.05, 1.39], "O94": [-0.85, -0.33, -1.63], "O186": [-0.49, 1.81, -0.02], "O67": [1.67, 0.31, -0.95], "O98": [-2.1, -0.34, 0.4], "Hf169": [-2.22, 1.31, -1.16], "Zn53": [0.39, -2.89, 0.57], "Hf141": [0.6, 0.43, -2.94], "O204": [1.33, -2.54, -1.16], "Zn44": [0.35, 2.16, 2.57], "O99": [-1.44, -3.08, -0.18], "In13": [2.26, -0.75, 2.47], "Hf148": [-2.74, -1.84, -1.04], "O189": [0.49, 2.46, -2.39], "O231": [2.11, 1.51, 2.32], "Zn49": [-0.5, -1.7, 3.05], "Hf155": [0.58, 3.51, -0.64], "O134": [-1.51, 1.79, 3.01], "O192": [2.56, 3.04, -0.21], "O230": [0.13, 3.76, 1.4], "O206": [0.96, -0.63, 4.17], "In35": [-2.02, 3.68, 2.09], "In32": [3.24, 3.36, 1.89], "O233": [4.66, 1.8, 1.22], "O77": [0.58, 2.16, 4.67], "O222": [3.85, -0.12, 3.79], "In24": [2.6, 1.44, 4.64], "O81": [-3.19, -3.79, 2.87], "In31": [-4.94, 3.22, 0.3], "Hf149": [-2.64, 5.15, -1.33], "Zn50": [0.52, 5.49, 2.21], "Ga18": [1.28, -1.36, 5.95], "O181": [4.94, -3.38, 2.06], "O70": [2.52, 5.21, 2.56], "O93": [3.78, 3.13, 4.04], "O234": [-3.57, 4.43, 3.37], "O207": [-4.62, 4.89, -0.87], "O75": [5.21, 4.26, 1.94], "Hf150": [5.47, -4.18, -1.36], "In27": [-4.87, -5.01, 2.64], "O253": [3.1, 1.86, 6.59], "O240": [4.96, -4.72, 4.45]}}, "higher_forms_without_the_electronic_search": {"r²SCAN": [{"eV_higher": 0.13, "net_spin_moment_mu_B": 0, "new_bonds_angstrom": {"In27–O240": 2.19, "Zn44–O77": 2.08, "Zn44–O230": 1.96, "Zn53–O96": 2.22, "Zn53–O125": 2.03, "O67–Ga261": 1.93, "O92–Hf180": 2.35, "O94–Ga261": 1.89, "O98–Ga261": 2.15, "O110–Ga261": 1.84, "Hf142–O199": 2.33, "O186–Ga261": 1.92}, "broken_bonds_angstrom": {"In27–O207": 3.08, "Zn44–O110": 3.35, "Zn44–O186": 2.67, "Zn53–O94": 3.59, "O125–Hf155": 2.87, "Hf155–O238": 3.14, "Hf159–O199": 3.7}}, {"eV_higher": 0.2, "net_spin_moment_mu_B": 0, "new_bonds_angstrom": {"In27–O240": 2.27, "Zn44–O77": 2.03, "Zn44–O230": 1.95, "Zn53–O96": 2.22, "Zn53–O125": 2.1, "O67–Ga261": 1.89, "O92–Hf180": 2.34, "O94–Ga261": 1.96, "O110–Ga261": 1.87, "Hf142–O199": 2.31, "O186–Ga261": 1.93, "O231–Ga261": 2.16}, "broken_bonds_angstrom": {"In27–O207": 2.7, "In32–O231": 2.73, "Zn44–O110": 3.48, "Zn44–O186": 2.64, "Zn53–O94": 3.54, "Hf159–O199": 3.71}}, {"eV_higher": 0.41, "net_spin_moment_mu_B": 0, "new_bonds_angstrom": {"In27–O240": 2.21, "Zn53–O96": 2.01, "Zn53–O125": 1.94, "O67–Ga261": 1.85, "O92–Hf180": 2.34, "O94–Ga261": 1.81, "O110–Ga261": 1.81, "Hf142–O199": 2.3, "O204–Ga261": 1.91}, "broken_bonds_angstrom": {"In27–O207": 2.86, "Zn44–O110": 3.09, "Zn53–O94": 3.99, "Hf159–O199": 3.75}}]}}], "charges_tried_and_not_held": {"HSE06": {"+2": "an electron lay in the stack's own empty states, wholly or in part"}, "r²SCAN": {"+2": "an electron lay in the stack's own empty states, wholly or in part", "0": "an electron lay in the stack's own empty states, wholly or in part"}}, "agreement_of_the_functionals": {"formation_energies_of_one_sign": "1 of 1"}, "run_times": ["r²SCAN relaxation in our DFT code, 12 runs (260 to 261 atoms): 135 to 1,788 s each on 16 vCPUs (AMD EPYC, Intel Xeon).", "search of the defect's forms with the learned potential PET-MAD, 2 runs (261 atoms): 308 to 398 s each on 16 vCPUs (AMD EPYC).", "r²SCAN single point with a search for lower states in our DFT code, 2 runs (260 to 261 atoms): 209 to 211 s each on 32 vCPUs (AMD EPYC).", "r²SCAN rough single points on the proposed forms in our DFT code, 4 runs (261 atoms): 142 to 236 s each on 16 vCPUs (AMD EPYC).", "relaxations with a learned potential, and not DFT, 2 runs (261 atoms): 10 to 24 s each on one shared H100.", "r²SCAN relaxation in our DFT code, 3 runs (260 to 261 atoms): 18 to 23 s each on one H100.", "r²SCAN single point with a search for lower states in our DFT code (261 atoms): 32 s on one H100.", "HSE06 relaxation in our DFT code (260 atoms): 35 s on one H200.", "HSE06 single point with a search for lower states in our DFT code (260 atoms): 1,199 s on 32 vCPUs (AMD EPYC).", "HSE06 relaxation in our DFT code, 5 runs (261 to 521 atoms): 27 to 74 s each on one H100.", "HSE06 single point with a search for lower states in our DFT code (261 atoms): 64 s on one H100.", "HISS single point with a search for lower states in our DFT code (261 atoms): 84 s on one H100.", "HISS single point with a search for lower states in our DFT code (260 atoms): 1,479 s on 32 vCPUs (AMD EPYC).", "TASK single point with a search for lower states in our DFT code (261 atoms): 19 s on one H100.", "TASK single point with a search for lower states in our DFT code (260 atoms): 177 s on 32 vCPUs (AMD EPYC)."]}